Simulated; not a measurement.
{"title": "A matched pair for the selective deposition of HfO₂: HfCp(NMe₂)₃, with no inhibitor, on Mo(110) and on SiO₂", "precursor": "HfCp(NMe₂)₃ [(cyclopentadienyl)tris(dimethylamido)hafnium]", "series": ["Selective deposition: HfCp(NMe₂)₃ [(cyclopentadienyl)tris(dimethylamido)hafnium], with no inhibitor, on two surfaces. The first is each member in turn, and the second is amorphous SiO₂ with 4.1 OH per nm²", "Selective deposition: each precursor, with no inhibitor, on two surfaces. The first is bare Mo(110), and the second is amorphous SiO₂ with 4.1 OH per nm²"], "method": "Plane-wave PAW DFT, on periodic slabs. Learned potentials quenched any glass and proposed the poses and paths, and r²SCAN+rVV10 refined the lowest, so it gives the structures, bond lengths and charges. The other functionals' energies are single points on those structures, with hybrids only where the slab has a gap. A lower pose or path may exist, and only a few sorts of first reaction were searched.", "known_errors": "Such calculations failed our test of whether they predict a measured selectivity. A kinetic rule, which we fixed beforehand, turned their energies into a call of growth on one surface, on the other, or with no selectivity. It was right for 22 of 50 published cases (44%), where always saying “no selectivity” is right for 25. Of the 25 selective cases it got 6 and had 3 backwards, and it called 9 of the other 25 selective. Where all the functionals agreed it was right for 19 of 38. On 24 further cases it got 11, as does that same guess. This tests the slabs, the energies and that rule together, and says nothing of any one energy's accuracy. The simpler comparisons of rates that are given here weren't tested themselves, and neither they nor the methods' agreement should be read as a forecast of whether or where a film grows. Each surface is one small, ideal patch, which is taken to stay as it is. A rate is that of the most reactive site that was found, however scarce, so a face with few such sites can seem as reactive as one with many. Steps, grain boundaries, dirt, later reactions, the precursor's decomposition in the gas and the growth of nuclei are left out, so a ratio of first steps' rates isn't a film's selectivity. This method's transition states missed our check against measurements: r²SCAN+rVV10 put 18 of 19, mostly of small molecules on silicon and metals, lower against the gas than experiments do, and was off by 0.38 eV on average (76% of their mean size, or 3.7 decades in a rate at 250 °C), and rev-vdW-DF2 by 0.30 eV (59%). A second check judged r²SCAN+rVV10's mean errors by pass marks that we fixed beforehand. Its measurements are mostly of small molecules, and its desorptions mostly of weakly bound ones, near 200 K. The 55 free-energy barriers to desorption from metals were 22% off, mostly too high, which passes, but is no better than guessing one value for all (rev-vdW-DF2 was 30% off, mostly too low, and misses). Without Au and Ag r²SCAN+rVV10's error is 32%, which would miss. The 31 on bare oxides and graphite were 18% off, which passes (rev-vdW-DF2 was 29% off, and misses). The 20 prefactors of desorption were 1.5 decades off, mostly too high, which only just passes, but is no better than guessing one value for all. The 16 free-energy barriers to a first reaction on metals were 26% off, mostly too low, which misses (rev-vdW-DF2 was 26% off, mostly too low, and misses). The 14 free-energy barriers to a layer's decomposition on metals were 51% off, mostly too high, which misses, and is no better than guessing one value for all (rev-vdW-DF2 was 50% off, and misses). The worst was four times too high, in a perfect layer that left its fragments no free site, and 3 more layers gave no value. The 10 chances that a precursor reacts at a collision were 4.2 decades off, too high in 8, which misses, and is no better than guessing one value for all (rev-vdW-DF2 was 4.0 decades off, too high in 8, and misses). About half of those references are our estimates from the dose that saturates a face, whereas the calculation is for its best site. The 12 chances that H₂ or CH₄ reacts at a collision with a metal were 1.6 decades off, too high in 12, which passes (rev-vdW-DF2 was 1.0 decades off, too high in 10, and passes). The 43 full layers' densities were 27% off, which misses. On metals the outcome was right for 42 of 43 molecules that react on heating, and 18 of 27 that leave whole, which misses. Another 5 of its slowest cases hadn't ended. No rate was checked for a precursor of Mo, Ru or Hf, on a native oxide, or for any precursor on a layer. The SiO₂ slab isn't in its lowest form. The values here count from the slab as it was prepared, unless they say otherwise.", "definitions": "Energies are electronic ones, in eV, with no zero-point term. A binding energy, a top and a reaction energy count from the surface and the molecule apart, and are negative where they lie lower. A reaction's top is its highest saddle, or what stands in for one, and its products may lie higher still. Its barrier is that top above the whole molecule's bound state, as it's given. No barrier was searched between that state and the gas or a path's start, so the desorption barrier is taken as the binding's size. A reaction's values are those of the site where its path was followed, and its product may lie lower at another. A table of the fastest reaction's rates takes each method's own fastest at each temperature. A star marks what is bound to the surface, and ·H a molecule or ligand that has taken up a hydrogen.", "rates": {"about": "Rates are by transition-state theory, from each named method's energies on r²SCAN+rVV10's structures, with a value for each temperature. The spread is the range of the methods' logarithms. rev-vdW-DF2 and optB88-vdW are close kin, so their agreement shows little. Gases are ideal, with their translation, rigid rotation, symmetry number and spin. Calculated vibrations are r²SCAN+rVV10's harmonic ones, of the whole molecule and of the surface's light atoms that it engages. A small imaginary one counts as real, and any under 50 cm⁻¹ is raised to that. Estimated vibrations come from a rule of ours, which turns a gas's rigid motions into soft vibrations and is fitted to calculated ones, so their prefactors are only typical ones. On 919 calculated states, most of them outside that fit, it misses the free energy's thermal part by 12% on average (about 13-fold in a rate at 280 °C), and by far more with bulky ligands, so it's shifted to match a like calculated state where there is one. Every site is taken to cover 0.2 nm², to match the calculated one, to ignore its neighbours and to trap each molecule that strikes it while it's empty. Desorption follows from that by detailed balance. “At once” marks a constant over kT/h, about 10¹³ s⁻¹, where this theory fails and no spread is given. A reaction's rate is how fast an unreacted site is converted for good, if that were its only reaction. A product can fall back until its by-product leaves, or until a further step uses it up, which is assumed to take a second. Only the time that a site spends unreacted is counted, so a rate can exceed that step's. An H atom that splits off an arriving molecule on a metal is assumed not to return. The rate includes the wait for a molecule, so it can't exceed the collisions, and methods that all reach that limit may still differ on the barrier. Tunnelling, other conformers and a weakly bound molecule's free gliding are left out, so the spread isn't the whole error. These are single steps on an ideal face, and not rates of growth.", "celsius": [150, 250, 350], "pressures_Pa": {"precursor": 10}}, "surfaces": {"Mo(110)": {"is": "bare Mo(110)", "work_function_eV": {"r²SCAN+rVV10": 4.74}}, "SiO₂": {"is": "amorphous SiO₂ with 4.1 OH per nm²", "note": "This is one patch of 1.5 nm² of one glass, whose sites differ from each other and from other patches'. It has strained small rings, and hollows about 5 Å deep.", "slab's_band_edges_from_the_vacuum_eV": {"r²SCAN+rVV10": {"highest_filled": -8.15, "lowest_empty": -1.93}, "HSE06-D3(BJ)": {"highest_filled": -9.09, "lowest_empty": -1.75}}}}, "precursor_on_the_clean_surfaces": {"Mo(110)": {"cell": "1.12 nm², 64 atoms before the gas, 3×3 k-points and 510 eV", "whole_molecule": {"held_by": "3 bonds between its Hf and the face's Mo and 3 bonds between its N and the face's Mo", "shortest_distances_Å": {"its Hf to the face's Mo": 3.03, "its N to the face's Mo": 2.26}, "its_most_stretched_bond": "Hf–N, by 8%", "bader_charge_of_the_bound_molecule_e": -0.5, "binding_energy_eV": {"r²SCAN+rVV10": -3.32, "rev-vdW-DF2": -2.89, "optB88-vdW": -2.88, "spread": "0.44 eV (13%)"}, "vibrations": "calculated", "desorption": {"log10_prefactor_per_second_at_250_C": 23.3, "log10_rate_constant_per_second": {"r²SCAN+rVV10": [-16.1, -8.6, -3.5], "rev-vdW-DF2": [-11.1, -4.5, 0.0], "optB88-vdW": [-11.0, -4.4, 0.0], "spread": [5.1, 4.2, 3.5]}}}, "fastest_reaction_by_r²SCAN+rVV10_at_250_C": {"equation": "HfCp(NMe₂)₃ → C₁₁H₂₂HfN₃* + H*, by C–H scission", "doubts": ["Some of these results are doubtful; see the notes after them."], "sort": "scission of one of its C–H bonds", "lengths_at_its_top_Å": {"C–H, parting": 1.49}, "bader_charge_of_the_gas's_atoms_at_its_end_e": -1.33, "barrier_eV": {"r²SCAN+rVV10": 0.43, "rev-vdW-DF2": 0.39, "optB88-vdW": 0.45, "spread": "0.06 eV (14%)"}, "reaction_energy_eV": {"r²SCAN+rVV10": -4.06, "rev-vdW-DF2": -3.57, "optB88-vdW": -3.49, "spread": "0.57 eV (14%)"}, "vibrations": "calculated", "log10_prefactor_per_second_at_250_C": 13.0, "notes_on_the_results": {"doubts": ["On its path the molecule comes near its periodic image, so the values include that contact."]}}, "log10_rate_of_the_fastest_reaction_per_site_per_second": {"r²SCAN+rVV10": [4.1, 4.1, 4.0], "rev-vdW-DF2": [4.1, 4.1, 4.0], "optB88-vdW": [4.1, 4.1, 4.0], "spread": [0.0, 0.0, 0.0]}, "other_reactions": [{"equation": "HfCp(NMe₂)₃ → Hf(C₅H₅)(NMe₂)₂* + NMe₂*", "doubts": ["Some of these results are doubtful; see the notes after them."], "r²SCAN+rVV10": {"reaction_energy_eV": -3.79}, "notes_on_the_results": {"doubts": ["On its path the molecule comes near its periodic image, so the values include that contact.", "Its reaction energy is that of a lower form of the product, to which no way was calculated."]}}, {"equation": "HfCp(NMe₂)₃ → Hf(NMe₂)₃* + C₅H₅*", "doubts": ["Some of these results are doubtful; see the notes after them."], "r²SCAN+rVV10": {"reaction_energy_eV": -3.85}, "notes_on_the_results": {"doubts": ["One of its bonds parts where no saddle was located, so its saddle is that of another stage.", "On its path the molecule comes near its periodic image, so the values include that contact."]}}]}, "SiO₂": {"cell": "1.45 nm², 101 atoms before the gas, 1×1 k-points and 540 eV", "doubts": ["Some of these results are doubtful; see the notes after them."], "whole_molecule": {"held_by": "1 hydrogen bond between its N and the face's H", "shortest_distances_Å": {"its N to the face's H": 1.6}, "its_most_stretched_bond": "Hf–N, by 5%", "bader_charge_of_the_bound_molecule_e": 0.15, "binding_energy_eV": {"r²SCAN+rVV10": -1.3, "rev-vdW-DF2": -1.15, "optB88-vdW": -1.51, "HSE06-D3(BJ)": -1.37, "ωB97M-V": -1.32, "spread": "0.36 eV (28%)"}, "vibrations": "calculated", "desorption": {"log10_prefactor_per_second_at_250_C": 20.6, "log10_rate_constant_per_second": {"r²SCAN+rVV10": [6.2, 9.0, 10.9], "rev-vdW-DF2": [8.0, 10.4, 12.0], "optB88-vdW": [3.7, 6.9, 9.1], "HSE06-D3(BJ)": [5.4, 8.3, 10.3], "ωB97M-V": [6.0, 8.8, 10.7], "spread": [4.3, 3.5, 2.9]}}}, "fastest_reaction_by_r²SCAN+rVV10_at_250_C": {"equation": "O–H* + HfCp(NMe₂)₃ → O–Hf(C₅H₅)(NMe₂)₂* + HNMe₂", "sort": "exchange of its NMe₂ with the face's O–H", "lengths_at_its_top_Å": {"O–H, parting": 1.85, "H–N, forming": 1.02, "Hf–O, forming": 2.92}, "barrier_eV": "Its top lies below the bound state that is given.", "reaction_energy_with_the_by_product_in_the_gas_eV": {"r²SCAN+rVV10": -1.74, "rev-vdW-DF2": -1.66, "optB88-vdW": -1.95, "HSE06-D3(BJ)": -1.9, "ωB97M-V": -1.85, "spread": "0.29 eV (17%)"}, "desorption_barrier_of_the_by_product_eV": {"r²SCAN+rVV10": 0.58, "rev-vdW-DF2": 0.46, "optB88-vdW": 0.57, "HSE06-D3(BJ)": 0.44, "ωB97M-V": 0.62, "spread": "0.18 eV (31%)"}, "vibrations": "calculated"}, "log10_rate_of_the_fastest_reaction_per_site_per_second": {"r²SCAN+rVV10": [4.1, 4.1, 4.0], "rev-vdW-DF2": [4.1, 4.1, 4.0], "optB88-vdW": [4.1, 4.1, 4.0], "HSE06-D3(BJ)": [4.1, 4.1, 4.0], "ωB97M-V": [4.1, 4.1, 4.0], "spread": [0.0, 0.0, 0.0]}, "other_reactions": [{"equation": "O–H* + HfCp(NMe₂)₃ → O–Hf(NMe₂)₃* + CpH", "doubts": ["Some of these results are doubtful; see the notes after them."], "r²SCAN+rVV10": {"reaction_energy_with_the_by_product_in_the_gas_eV": -0.67}, "notes_on_the_results": {"doubts": ["Another proposed path, which might be lower, came to nothing in DFT."]}}], "notes_on_the_results": {"doubts": ["One of its paths starts from a minimum at about -1.8 eV in r²SCAN+rVV10, which lies below the bound molecule but wasn't counted as whole. A molecule that settles there is held more firmly, and may face higher barriers, than is given."]}}}, "comparison": {"about": "These are calculated steps on ideal slabs, and no forecast of whether or where a film grows, even where the methods agree. A rule that we built on such steps called 22 of 50 published cases of selective deposition rightly (44%), where always saying “no selectivity” gets 25. What follows comes from the same states as the rates above. The precursor's uptake is how often an empty site gains it for at least a second. Where the bound molecule stays that long, every collision is assumed to count, less any that a calculated saddle before that state turns back. Otherwise it's the collisions times the chance of its likeliest reaction that leaves its central atom there. It has a range where a product can fall back or carry that atom off, or where the whole molecule, if it ignored its neighbours, would fill most sites but leaves within a second, as the further step that uses that state up takes a second or no time. Where r²SCAN+rVV10 has a by-product leave within that second, its calculated exit is the further step, and gives no range.", "log10_of_the_precursor's_uptake_on_Mo(110)_over_that_on_SiO₂": {"r²SCAN+rVV10": [0.0, 0.0, 0.0], "rev-vdW-DF2": [0.0, 0.0, 0.0], "optB88-vdW": [0.0, 0.0, 0.0], "spread": [0.0, 0.0, 0.0]}, "at_250_C": "By r²SCAN+rVV10, on Mo(110) the precursor binds by 3.3 eV and stays, and is assumed to be taken up at every collision, which is an upper limit, as any barrier on its way in is left out. On SiO₂ the precursor is taken up by reacting (O–H* + HfCp(NMe₂)₃ → O–Hf(C₅H₅)(NMe₂)₂* + HNMe₂), at about 10^4 s⁻¹. Its calculated uptake is within tenfold on the two by all 3 methods. It's over 1 s⁻¹ on both by all 3 methods."}, "run_times": {"about": "Measured hours of all the calculations that this pair draws on, most of which other records share. A card is a GPU.", "programs": ["dft", "dft", "PET-MAD-S 1.6.0", "dft-python", "simple-dftd3 1.7"], "r²SCAN+rVV10": {"core_hours": 602.04, "card_hours": 0.8}, "rev-vdW-DF2": {"core_hours": 28.16}, "optB88-vdW": {"core_hours": 30.49}, "HSE06-D3(BJ)": {"core_hours": 2.48, "card_hours": 0.08}, "ωB97M-V": {"core_hours": 16.42, "card_hours": 0.17}, "searches, and other runs": {"core_hours": 172.13, "card_hours": 0.08}}}